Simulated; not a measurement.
{"formula": "HgCd3Te4", "space_group": "P-43m", "property": "point defect", "of": {"defect": "Fe on Cd's site"}, "method": {"name": "r²SCAN+rVV10 supercell at one k-point, searched from several starting structures in PBEsol, corrected for its size, and set against HSE06's band edges", "program": "VASP 6.6.1, with our DFT code for the band edges and the permittivity, and pydefect 0.10.1 for the correction", "known_error": "Twenty-nine levels of Ti to Cu, nearly all in tetrahedral semiconductors, were 0.2 eV from measured ones on average, but both in gaps of over 3.5 eV were 0.8 too high; formation energies were 0.5 eV off for Schottky and Frenkel pairs, nearly all in halides, and a like calculation of neutral oxygen vacancies was 0.8 eV off."}, "notes": ["Charges from +4 to −2 were calculated, in a supercell of 48 atoms whose images lie 11.3 Å apart. There, at one mean-value k-point, away from Γ, VASP relaxed 31 defect structures with PBEsol, and then, with r²SCAN+rVV10, the best at each charge that the defect held. A relaxation stops, often at its first step in the second functional, once it is predicted to gain under 4 meV more in the first or 8 meV in the second, and that gain is counted. One that runs out of steps may have up to 50 meV left. The size correction (after Kumagai and Oba) uses a static permittivity of 13.2.", "Where Fe has a partly filled d or f shell, its levels are less sure, since r²SCAN misplaces such a shell.", "An electron that might trap itself beside it wasn't sought. Places off the site weren't searched at a charge of 0, and so small an ion may lie lower at one. Only the nearest neighbours are listed, so longer bonds may be left out.", "The remaining notes are on the crystal's structure and ground state.", "The ground state's two gaps alone don't show whether spin–orbit coupling has inverted the bands.", "Without spin–orbit coupling, a narrow gap in r²SCAN+rVV10 of a compound of Sb, Te, Hg or Tl can be too wide as well as too narrow.", "With spin–orbit coupling a gap in r²SCAN+rVV10 is usually too narrow, unless the bands are inverted, so it needn't be nearer the real one than the gap without."], "caution": "Some of these results are doubtful; see the notes after them.", "values": {"host_band_gap_eV": 1.12, "stable_charges": [1, 0], "transition_levels": [{"charges": "+1/0", "above_valence_band_eV": 0.29, "below_conduction_band_eV": 0.83}], "formation_energy_with_fermi_level_at_valence_band_top_eV": {"+1": 0.18, "0": 0.47, "-1": 1.81}, "formation_energy_with_fermi_level_in_mid_gap_eV": 0.47, "growth_for_these_energies": {"favours_the_defect": "most", "chemical_potentials_from_elements_at_0_K_eV": {"Fe": -0.1, "Cd": -0.93}, "in_equilibrium_with": ["solid HgTe from the Materials Project", "solid FeTe from the Materials Project"]}, "unpaired_electrons": {"+1": 5, "0": 4}, "capture_of_a_carrier": {"charge_before": 1, "captures": "electron", "zero_phonon_line_eV": 0.83, "relaxation_energy_eV": 0.14, "mean_phonon_energy_meV": 16, "huang_rhys_factor": 8.8, "classical_barrier_to_nonradiative_capture_eV": 0.82, "emission_peak_if_radiative_eV": 0.69, "emission_width_at_300_K_eV": 0.21}}, "structure": {"cell": {"a": 6.519}, "sites": [["Hg", "1a", 0, 0, 0], ["Cd", "3c", 0, 0.5, 0.5], ["Te", "4e", 0.2506, 0.2506, 0.2506]], "relaxed_in": "r²SCAN+rVV10", "starting_structure": "an ordered model of a disordered alloy, made by putting other elements into a structure from the Materials Project or the Crystallography Open Database and relaxing it with the learned potential PET-OMat"}, "ground_state": {"method": "r²SCAN+rVV10", "program": "our DFT code", "energy_above_hull_meV_per_atom": 4, "magnetic_order": "none"}, "notes_on_the_results": {"notes": ["Aligned by the mean electrostatic potential, HSE06's valence-band top lies 0.21 eV below r²SCAN+rVV10's, and its conduction-band bottom 0.21 eV above r²SCAN+rVV10's, whose gap is 0.70 eV with the supercell's settings. These values leave out spin–orbit coupling, which narrows the ground state's gap by 0.26 eV. Unless it is said below, a deep level stays put while those edges move, so its depth changes by that edge's shift.", "No negative state was found to be stable in the gap (though the crossing (0/−1) lies only 0.22 eV inside the conduction band).", "At a charge of 0, with four unpaired electrons and 94% of the atoms' spin on one Fe, it has 4 Te at 2.65 Å, where Cd had 4 Te at 2.82 Å. At a charge of +1, with five unpaired electrons and 84% of the atoms' spin on one Fe, it has 4 Te at 2.60 Å, where Cd had 4 Te at 2.82 Å.", "These energies put the crystal 4 meV per atom above its competing phases of other formulas, which is within the functional's error, so it is taken as level with them, which narrows the chemical potentials' range or fixes them.", "At a charge of +1 the defect can capture an electron from the conduction-band bottom, which frees 0.83 eV. The atoms then move, by 2.5 amu^½ Å in mass-weighted distance, and give 0.14 eV to phonons, so the emission peaks at 0.69 eV. Of that relaxation, 0.06 eV is the correction for the cell's size, mostly for the ions' polarisation beyond it. The motion and its forces are only those within the cell. By the forces that set off that motion, the phonons' mean energy is 16 meV, and so the Huang–Rhys factor is 8.8. That makes the band 0.11 eV wide at half its height in the cold, and 0.21 eV at 300 K. The two states' parabolas cross 0.82 eV up, which is the classical barrier to capture without light. Any error in HSE06's gap passes into these energies. Stiff modes rule the phonons' mean energy, so the Huang–Rhys factor is a lower bound. This isn't the light of a transition within Fe's own d or f shells, which wasn't calculated. In our tests in GaN, this method's emission peaks were 0.15 to 0.9 eV too low.", "Another form of this crystal is 1 meV per atom lower, so this one may be unstable to a distortion that this supercell can't hold."]}, "run_times": {"this_property": ["Our DFT code, r²SCAN single point, 2 runs (8 atoms): 6 s (32 k-points) and 10 s (128 k-points) on 4 vCPUs (AMD EPYC).", "Our DFT code, r²SCAN single point with band energies, 3 runs (8 atoms, 5×5×5 k-mesh): from 9 s (bands at 2 k-points) to 16 s (bands at 36 k-points) on 4 vCPUs (AMD EPYC), summing to 35 s.", "Our DFT code, HSE06 single point (8 atoms, 54 k-points): 28 s on 16 vCPUs (AMD EPYC).", "Our DFT code, r²SCAN DFPT Γ-point phonons, permittivity and Born charges with their ground state (8 atoms, 128 k-points, 128-point k-mesh for the density and further k-points of its own for the field's response): 70 s on 16 vCPUs (AMD EPYC).", "pydefect, finite-size charge corrections, 35 runs: 1 to 3 s each on 4 vCPUs, summing to 74 s.", "Its runs, timed or not, include those on the perfect crystal, and any on an element, but not those behind its hull of competing phases."]}}